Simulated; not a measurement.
{"film": "amorphous In–Ga–Zn oxide (In:Ga:Zn = 10:1:1)", "defect": "one F in place of an O", "series": "F atoms in place of O in amorphous In–Ga–Zn oxide (In:Ga:Zn = 10:1:1), from site to site", "method": "Plane-wave PAW DFT in our DFT code, at the one k-point (¼, ¼, ¼) and at the film's own fixed lattice. r²SCAN found the structures, with the middle of a smooth cutoff at 330 eV in the searches and then at 540 eV. HSE06, DD-PBE0 and HISS are single points at those structures, at 510 eV. DD-PBE0 has 1/ε∞ = 0.25 of exact exchange, by the film's calculated ε∞, and HISS is a double range-separated hybrid. An even number of electrons was relaxed without spin, and then tested for a lower magnetic state in r²SCAN, but not in the hybrids. \"HSE06, relaxed\" is no single point, but has each structure converged again in HSE06. At each charge DFT relaxed starting structures about the site. Where a first round of those gave a form of the wanted sort, with an even number of electrons, a learned potential proposed more. The lowest form of that sort was taken, which needn't be the lowest in the cell. Where hops were searched, it then settled, step by step, into any lower minimum that it reaches with its charge kept, either over less than 0.2 eV or, if that minimum is no hop away, by a way no higher than its lowest hop. The film wasn't annealed about it. At +1 it's the ion F⁻ at the chosen O's site, or within 2.5 Å of it. At −1, r²SCAN searched for a form that traps two further electrons on metals, of which one lies within 4.2 Å of that site or of the ion. Where there is none, or the level (+1/−1) lies over the conduction edge, it's a shallow donor as far as this search shows, and any such trap is at most metastable. Its starts had the ion at or beside its site, so that form and level are for an ion that has had no time to diffuse away. Parting into a neutral vacancy and a distant ion is often lower, and is estimated apart, where both were calculated. That adds the vacancy's formation energy to that of the added ion that is its cell's lowest in r²SCAN, with no interaction or barrier. Charge 0 wasn't searched, since all three traps of one electron that we tested gave it to the band in a larger cell. A formation energy has the Fermi level at the same method's conduction edge, counts F from ½F₂ and O from ½O₂ at rest, and has Kumagai and Oba's correction for a charge's images. A level (q/q′) is the Fermi level at which those charges' lowest forms tie. Unless they say otherwise, levels are counted from the same method's conduction edge in the perfect cell, with its atoms at rest, so a positive one is in the band. The valence edge is that cell's highest filled level, and a level under it means that the holes would rather be in the band. Two charges' forms may lie at different places, and what is calculated from both then includes the energy of that move. The edges are from a 2×2×2 mesh through Γ. Electrons that spread over more than a quarter of the atoms are the band's, and give no value. Atoms' charges and spins, lengths and harmonic wavenumbers are r²SCAN's, the last with all but the defect's own atoms held. A free energy adds the ideal gases, those atoms' modes and an O₂'s spin states, less the chosen O's three modes for each O of the film that those atoms include or replace, and no other change in the film's vibrations or edges. To see whether the glass itself had relaxed, each of r²SCAN's forms was undone and relaxed, which can miss a gain. A form one hop away wasn't, and may include one. It's the end of a hop that was recorded, and others may end lower. In, Ga and Zn count as bonded to O, F or N within 2.65, 2.35 and 2.5 Å, and to Cl within 0.35 more. Two anions are bonded within 2.1 Å, or 2.3 with Cl. A metal's count of O leaves out an added O₂. Its bond to O is broken or made if it passes that length by 0.15 Å on both sides. Coordinates are in Å from the middle of the defect's anions, or from the O that has most of a lone hole, as are a form's distances to the chosen site and to other forms. The film's change leaves out any atom that is added or taken out, with its bonds.", "film's_making": "The film is modelled by 7 cubic, periodic and stoichiometric cells of 177 atoms, with no surface and no hydrogen of their own. A learned potential cooled each from a melt, at 30 K/ps from 1,900 to 700 K, at no pressure. Most compositions were cooled more slowly, but those like this one then tend to crystallise. 1 more of this film's cells was dropped for beginning to crystallise. r²SCAN relaxed the cells to zero pressure, though a cube keeps a shear stress of about 1 GPa, and aged them: it put a vacancy (neutral, and +2) or a proton at each O, or a hydride beside each metal atom, relaxed, undid that and relaxed again, and kept any form that was over 0.04 eV lower with no O–O or metal–metal bond. A wider search can still find lower ones. A sputtered or ALD film isn't made so, and its structure may differ.", "known_errors": "At 30 sites of ten such defects in three compositions, r²SCAN's search was repeated with up to twice the starts and other random shakes. Of their 55 forms, 51 kept their energy within 0.05 eV. The other four differed by 0.3 to 0.5 eV (20 to 35% of r²SCAN's mean gap), two each way, so a search can miss a lower form. The two that fell were among the five traps beside F or Cl, so the level (+1/−1) may well be too high, there by 0.15 eV. In cells four times as large, relaxed again in r²SCAN at the lower cutoff and with no new search, 55 formation energies moved by 0.13 eV, and 39 levels by 0.12 (root mean squares; both about 9% of that gap). Those of charged added O, of two holes and of two trapped electrons moved by up to 0.5. At the same structures, 16 r²SCAN levels differed in VASP by 0.04 eV, and 47 formation energies by 0.08 (root mean squares; 3 and 6% of that gap). From each method's conduction edge, 27 two-electron levels of added O, and of N, F or Cl in an O's place, lay on average 0.60 eV higher in r²SCAN than in the RPA with G₀W₀'s edge, and 0.42 higher in HSE06 (20 and 14% of G₀W₀'s gap). DD-PBE0's and HISS's differed from the RPA's by 2 and 4% of it (root mean squares).", "lab_check": "No energy or level of this defect in an amorphous film was compared with a measurement, so those and their trends with composition are unchecked. In crystals, the enthalpies of making ZnF₂ and GaF₃ from their metals' oxides and F₂, with O₂ given off, were compared with measured ones, at 298 K and with r²SCAN's harmonic modes. HSE06's were 2.5% off (0.05 eV for each F; a root mean square), within our bar of 0.2 eV, r²SCAN's and DD-PBE0's 3%, and HISS's 6%. In crystalline In₂O₃ and ZnO, r²SCAN's search found no form that traps further electrons. That agrees with measured films of In₂O₃ and (Mg,Zn)O, in which F is a shallow donor, though most of their F gives no carrier. HSE06's gap of amorphous InGaZnO₄ is 21% under measured ones, and DD-PBE0's and HISS's are 8 to 9% over.", "cell": {"atoms": "In60 Ga6 Zn6 O105", "side_Å": 13.43, "film's_density_g/cm³": 6.57}, "site": "cell 7, site 153 (InGaZn), an O that was chosen at random, apart from its cell's others", "that_O_in_the_perfect_film": {"its_metals_(and_how_many_O_each_has)": "Ga at 1.83 Å (5 O), Zn at 1.94 Å (4 O), In at 2.13 Å (6 O)", "Bader_charge_e": -1.31, "electron's_potential_energy_over_the_mean_at_O_eV": 0.63, "atoms_within_3.5_Å_of_it_xyz": "O 0.00 0.00 0.00; Ga -0.85 -1.60 0.28; Zn -0.71 1.36 1.19; In 1.74 1.07 -0.59; O 0.33 -2.60 -0.82; O -2.50 -0.50 1.05; O 1.11 2.39 1.14; O -0.12 0.64 3.01; O 3.04 0.24 1.02; O 2.38 0.04 -2.22; O -0.57 -2.65 1.83; In 1.26 -1.72 -2.51; O 0.92 2.71 -1.64; O -1.84 2.81 0.54"}, "cell's_gap_eV": {"r²SCAN": 1.16}, "calculated_static_permittivity_in_the_correction": 14.6, "charges": [{"charge": "+1", "starting_structures": "22", "it_is": "a fluoride ion", "its_anions": [{"atom": "F", "its_metals_(and_how_many_O_each_has)": "Ga at 2.02 Å (4 O), Zn at 2.13 Å (4 O), In at 2.22 Å (5 O)", "Bader_charge_e": -0.8}], "from_the_chosen_site_Å": 0.22, "film's_change": {"furthest_move": "O by 1.04 Å", "move_over_0.5_Å": "8 O, 2 In and 1 Ga", "bonds_broken": "8 In–O", "bonds_made": "5 In–O"}, "its_own_atoms'_wavenumbers_cm⁻¹": [384, 308, 127], "formation_energy_eV": {"r²SCAN": -1.9}, "of_which_the_images'_correction_in_r²SCAN_eV": 0.1, "to_add_for_a_free_energy_eV": {"against": "1 bar of F₂ and 0.2 bar of O₂"}}, {"charge": "−1", "starting_structures": "27, of which 27 shared their charge with a band, or had no bond to hold it", "no_form": "r²SCAN found none here, and the hybrids weren't tried."}], "levels_from_the_conduction_edge_eV": "None was found: in r²SCAN no form kept further electrons at the defect, so there it's probably a shallow donor.", "notes": ["At charge +1, this is the form into which it settled while its hops were searched, 0.03 eV under the first search's lowest in r²SCAN. ", "At charge +1, the film doesn't go back once the defect is undone, but in r²SCAN stays 0.06 eV over where it began.", "HSE06's relaxation of the perfect film moved an atom by 0.6 Å, so its formation energies may include a change of the film's own."], "note_on_the_runs": "A run of rough relaxations has up to four, with the time of all and the steps of the longest.", "run_times": ["rough r²SCAN relaxations of a search, in our DFT code, 22 runs (177 atoms): 120 to 2,441 s each on 4 vCPUs (AMD EPYC, AMD EPYC 9755, Intel Xeon).", "relaxations with a learned potential, and not DFT (177 atoms): 11 s on one shared H100.", "r²SCAN relaxation and single point, in our DFT code, 3 runs (177 atoms): 334 to 514 s each on 8 vCPUs (AMD EPYC 9755).", "single points in HSE06, DD-PBE0, HISS, with the search for lower states, in our DFT code, 2 runs (177 atoms): 42 to 44 s each on one H100.", "HSE06 relaxation and single point, in our DFT code, 2 runs (177 atoms): 30 to 36 s each on one H100.", "r²SCAN force constants by finite differences, in our DFT code, 3 runs (177 atoms): 220 to 488 s each on 8 vCPUs (AMD EPYC, AMD EPYC 9755).", "the molecule F₂ in each method, with its modes, in our DFT code (2 atoms): 194 s on 8 vCPUs (AMD EPYC 9755).", "the molecule O₂ in each method, in our DFT code (2 atoms): 82 s on one H200.", "rough r²SCAN relaxations of a search, in our DFT code (177 atoms): 9 s on one H200.", "r²SCAN relaxation and single point, in our DFT code (177 atoms): 16 s on one H200.", "single points in HSE06, DD-PBE0, HISS, with the search for lower states, in our DFT code (177 atoms): 48 s on one H200.", "HSE06 relaxation and single point, in our DFT code (177 atoms): 28 s on one H200.", "single points in r²SCAN, HSE06, DD-PBE0, HISS, with the search for lower states, in our DFT code (177 atoms): 148 s on one H200.", "single points in HSE06, with the search for lower states, in our DFT code (177 atoms): 44 s on one H200."]}